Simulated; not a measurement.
{"material": "amorphous SiO₂/largely crystalline HfO₂ with an oxide layer of 75% Ho and 25% Gd", "family": "dipole layers between amorphous silica and largely crystalline hafnia", "design": {"dopant": "Ho", "codopant": "Gd", "share": 25}, "added_cations_1e14_per_cm2": {"Gd": 1.81, "Ho": 5.44}, "method": "Learned potentials made this structure. NEP89 quenched the two films, and PET-MAD relaxed them, and then, with every mass set to 25 u, melted the middle of the stack at 5000 K, held it at 3200 K for 4.5 ps, cooled it to 1400 K in 9 ps and then to 100 K, and relaxed it. r²SCAN in VASP at 420 eV (PAW, Γ point, dipole correction) then relaxed it for up to 12 steps, towards 0.12 eV/Å. Atoms tagged 0 stayed where the potentials put them, and those tagged 2 moved as one body. A threshold shift is the vacuum step of a blank, which is the same stack with a layer of HfO₂, less this stack's. The learned potential is poor for open 4f shells, so it melted Y in place of Gd, and only the DFT relaxation tells the two apart. There Gd is trivalent, with its 4f electrons held in the core, so their levels are left out of the gap. The learned potential is poor for open 4f shells, so it melted Y in place of Ho, and only the DFT relaxation tells the two apart. There Ho is trivalent, with its 4f electrons held in the core, so their levels are left out of the gap. Our DFT code has no PAW file of Eu, Gd or Yb with 4f in the core, so VASP calculated these cells. The undoped ones are our DFT code's.", "check_against_measurements": "This method missed its check: for six elements, differences between mean shifts were 0.32 V off, where 0.25 was allowed and predicting no change gives 0.44. That supports a large change's direction, and not its size. The other quantities are unchecked. Measured with Gd alone, in other stacks: about −0.35 V from a cap of unknown dose, though +0.11 V without the gate's silicon overlayer (Caraveo-Frescas et al., Applied Physics Letters, 2012). No measured shift was compared for Ho.", "limits": "There is no silicon channel, gate metal or fixed charge, and the layer was put at the interface by hand. The potentials have no explicit long-range electrostatics. PET-MAD's energies favour large dipoles more than r²SCAN's do, so it probably exaggerates differences between layers. The slab's free faces can set its gap. The melt's height is fixed by an assumed volume for each oxide, which the added thickness mostly repeats.", "note": "This is one small glass. Its step scatters from glass to glass by 0.6 to 1.2 V, depending on the layer, so only the mean of many is a prediction. A state's shares are of its weight inside VASP's PAW spheres, and another division would give other shares.", "caution": "Some of these results are doubtful; see the notes after them.", "zero_of_the_shifts": "The blank only adds HfO₂ to HfO₂, which should shift nothing, yet its vacuum step lies 0.26 ± 0.05 V from that of the stack with no layer, for an unknown cause. So the zero of these shifts is unsure by about that much, and those from the blank were mostly more negative than the measured ones. This layer's mean shift is negative from the blank and positive from the stack with no layer, so the calculation doesn't show which way it moves a threshold.", "threshold_shift_of_all_cells_V": {"mean": -0.245, "standard_error": 0.076, "cells": 127, "mean_from_the_stack_with_no_layer": 0.015}, "r2SCAN": {"vacuum_step_hafnia_less_silica_eV": -1.291, "slab_gap_eV": 3.583, "highest_filled_state_shares": {"O": 0.92, "Si": 0.01, "Hf": 0.0, "Ho": 0.06, "Gd": 0.0}, "lowest_empty_state_shares": {"O": 0.14, "Si": 0.0, "Hf": 0.85, "Ho": 0.0, "Gd": 0.0}, "threshold_shift_V": -0.268, "largest_force_left_eV_per_angstrom": 0.244, "dopants": {"Gd": {"effective_coordination_number": 5.33, "oxygen_bond_angstrom": 2.293, "share_of_its_oxygens_on_Si": 0.5, "share_of_its_oxygens_on_Hf": 0.67}, "Ho": {"effective_coordination_number": 5.51, "oxygen_bond_angstrom": 2.265, "share_of_its_oxygens_on_Si": 0.44, "share_of_its_oxygens_on_Hf": 0.6}}, "Si_O_Si_bridges": 41, "oxygens_on_one_Si": 14, "O_O_bonds": 0}, "structure_from_the_learned_potentials": {"cell_angstrom": [10.5, 10.5, 29.0], "elements": "O O Si O O O O Si Si O O Si O O O Si O O Si Si Si O O Si O O O Si O O Si Si O O O O O Si Si O O O Si Si O O Si O O Si O O O O O O O O O Si O Si Si O O O O Si Si O O Si O Hf O Hf O Hf Hf O O Hf Hf O O O O Hf O O O O O O O Hf O Hf O Hf O Hf O O Hf O O Hf O O O Hf O Hf O O O O O Hf O O O Hf O O O O Hf Hf O Hf Hf Hf O O O Hf O O O O O Hf O Ho O O O O Ho Ho O Ho O Gd O Ho O Ho Gd O O O", "tags": "01110100010100111001001000001100110001001010111011101010000110101111011111221112112122221122211211111212211122222222111112111212122112122221122211111111111111111111", "positions_angstrom": [[2.293, 9.936, 7.12], [7.673, 0.486, 9.97], [5.622, 5.985, 12.281], [3.103, 4.04, 13.324], [10.026, 10.475, 7.325], [8.998, 8.486, 12.508], [7.614, 9.796, 6.016], [3.198, 8.731, 6.525], [0.568, 2.601, 8.593], [7.378, 1.665, 14.191], [9.346, 1.275, 5.228], [2.974, 2.916, 12.209], [1.461, 1.271, 8.601], [9.196, 4.045, 5.36], [9.012, 3.08, 15.948], [6.686, 6.314, 9.697], [6.523, 9.334, 12.381], [6.15, 9.936, 8.172], [1.002, 10.329, 8.019], [7.654, 4.203, 11.577], [3.392, 6.002, 7.402], [3.493, 7.612, 7.678], [4.517, 6.582, 13.257], [0.441, 7.893, 5.725], [5.853, 1.203, 6.21], [0.282, 7.858, 7.367], [1.754, 5.787, 7.468], [6.083, 5.442, 6.667], [7.442, 7.685, 10.275], [5.01, 0.329, 10.475], [0.398, 6.431, 8.177], [9.341, 2.633, 6.149], [7.629, 5.056, 10.191], [3.606, 3.296, 10.72], [2.081, 8.043, 5.453], [0.166, 2.857, 7.051], [4.703, 9.292, 6.044], [2.925, 4.323, 9.666], [6.062, 10.117, 6.555], [10.09, 9.16, 5.144], [0.363, 4.452, 14.469], [6.029, 2.026, 8.671], [10.094, 5.282, 13.332], [9.2, 10.286, 5.92], [1.21, 9.505, 9.403], [1.475, 3.772, 9.192], [0.41, 1.413, 12.443], [9.614, 5.577, 7.581], [9.76, 0.922, 11.424], [8.875, 1.937, 14.773], [9.648, 2.475, 9.417], [6.267, 6.156, 8.11], [0.695, 5.96, 12.347], [4.55, 5.86, 6.2], [3.718, 1.564, 12.748], [10.116, 6.56, 5.213], [7.469, 5.895, 5.894], [5.995, 3.833, 6.671], [8.076, 2.392, 7.128], [6.139, 0.54, 9.356], [2.584, 5.657, 10.507], [9.087, 5.544, 6.005], [8.725, 1.625, 10.431], [3.85, 4.76, 8.371], [1.959, 7.913, 11.507], [1.368, 2.617, 11.899], [5.363, 6.219, 10.675], [1.338, 6.566, 10.959], [6.465, 2.39, 7.153], [7.681, 2.607, 11.269], [0.265, 6.561, 9.759], [7.56, 8.192, 11.861], [6.483, 4.357, 20.039], [8.193, 10.139, 19.491], [4.674, 0.463, 21.847], [8.166, 1.725, 23.426], [6.284, 1.834, 17.06], [1.018, 4.357, 19.302], [0.131, 8.145, 18.078], [6.412, 2.876, 23.854], [10.08, 1.974, 13.716], [6.898, 0.382, 15.924], [9.912, 4.31, 22.323], [10.085, 9.692, 20.202], [4.673, 5.713, 21.841], [9.919, 0.434, 23.8], [1.162, 0.468, 21.842], [4.668, 6.972, 23.423], [1.937, 1.7, 15.693], [8.621, 7.963, 19.022], [9.922, 8.126, 23.852], [8.169, 8.441, 22.039], [4.671, 8.44, 22.034], [6.389, 9.627, 20.214], [0.864, 8.811, 14.526], [4.667, 1.725, 23.426], [2.939, 9.886, 20.084], [4.678, 5.411, 19.586], [7.414, 9.752, 17.618], [5.461, 8.389, 14.193], [10.472, 6.175, 18.725], [1.164, 1.726, 23.424], [6.901, 6.934, 12.743], [1.163, 3.192, 22.033], [1.165, 6.976, 23.419], [3.716, 7.13, 19.717], [1.087, 2.223, 19.157], [1.22, 0.371, 19.767], [6.422, 0.435, 23.797], [4.666, 3.187, 22.031], [2.915, 5.683, 23.785], [9.919, 9.562, 22.326], [8.162, 5.718, 21.842], [2.914, 4.306, 22.32], [8.163, 3.191, 22.035], [1.157, 5.716, 21.839], [3.644, 8.458, 15.256], [4.245, 5.286, 17.675], [5.298, 10.487, 14.707], [9.432, 8.439, 14.513], [2.884, 4.428, 20.112], [2.916, 8.123, 23.851], [9.508, 7.667, 16.511], [4.595, 8.812, 19.644], [9.696, 4.331, 20.185], [6.417, 5.683, 23.799], [2.538, 6.044, 15.48], [6.416, 8.125, 23.856], [3.635, 7.053, 16.809], [6.422, 9.558, 22.328], [8.174, 0.468, 21.844], [6.859, 7.807, 17.379], [8.37, 5.985, 19.626], [6.415, 4.31, 22.325], [8.68, 1.423, 18.819], [9.914, 2.877, 23.852], [2.916, 0.434, 23.793], [8.168, 6.973, 23.427], [2.915, 2.874, 23.851], [1.976, 7.75, 17.655], [0.628, 10.201, 17.953], [1.168, 8.442, 22.029], [9.912, 5.684, 23.795], [2.919, 9.558, 22.326], [9.39, 6.407, 14.286], [9.779, 5.3, 16.379], [9.08, 0.557, 15.676], [4.978, 8.666, 17.727], [1.409, 0.184, 12.67], [7.394, 8.891, 15.078], [2.42, 7.366, 13.686], [7.38, 3.071, 18.333], [6.258, 4.469, 12.402], [2.319, 3.906, 15.312], [5.756, 7.073, 15.883], [0.216, 1.715, 17.045], [8.974, 4.516, 12.456], [2.692, 9.89, 10.984], [3.814, 9.22, 12.887], [2.77, 10.476, 14.484], [5.785, 0.858, 12.603], [6.359, 6.84, 19.133], [8.083, 5.169, 17.806], [0.871, 4.025, 17.294]]}, "structure_after_r2SCAN": {"cell_angstrom": [10.5, 10.5, 29.0], "elements": "O O Si O O O O Si Si O O Si O O O Si O O Si Si Si O O Si O O O Si O O Si Si O O O O O Si Si O O O Si Si O O Si O O Si O O O O O O O O O Si O Si Si O O O O Si Si O O Si O Hf O Hf O Hf Hf O O Hf Hf O O O O Hf O O O O O O O Hf O Hf O Hf O Hf O O Hf O O Hf O O O Hf O Hf O O O O O Hf O O O Hf O O O O Hf Hf O Hf Hf Hf O O O Hf O O O O O Hf O Ho O O O O Ho Ho O Ho O Gd O Ho O Ho Gd O O O", "tags": "01110100010100111001001000001100110001001010111011101010000110101111011111221112112122221122211211111212211122222222111112111212122112122221122211111111111111111111", "positions_angstrom": [[2.293, 9.936, 7.12], [7.647, 0.481, 9.983], [5.576, 5.914, 12.246], [3.203, 3.943, 13.352], [10.026, 10.475, 7.325], [8.949, 8.48, 12.494], [7.614, 9.796, 6.016], [3.198, 8.731, 6.525], [0.568, 2.601, 8.593], [7.326, 1.598, 14.11], [9.346, 1.275, 5.228], [2.984, 2.872, 12.201], [1.461, 1.271, 8.601], [9.196, 4.045, 5.36], [8.985, 2.852, 15.88], [6.684, 6.277, 9.688], [6.474, 9.286, 12.327], [6.15, 9.936, 8.172], [1.002, 10.329, 8.019], [7.674, 4.183, 11.569], [3.392, 6.002, 7.402], [3.493, 7.612, 7.678], [4.435, 6.514, 13.178], [0.441, 7.893, 5.725], [5.853, 1.203, 6.21], [0.282, 7.858, 7.367], [1.754, 5.787, 7.468], [6.083, 5.442, 6.667], [7.423, 7.649, 10.256], [4.972, 0.295, 10.421], [0.398, 6.431, 8.177], [9.341, 2.633, 6.149], [7.628, 5.018, 10.172], [3.61, 3.308, 10.723], [2.081, 8.043, 5.453], [0.166, 2.857, 7.051], [4.703, 9.292, 6.044], [2.929, 4.32, 9.66], [6.062, 10.117, 6.555], [10.09, 9.16, 5.144], [0.418, 4.34, 14.419], [6.029, 2.026, 8.671], [10.179, 5.216, 13.298], [9.2, 10.286, 5.92], [1.208, 9.493, 9.389], [1.474, 3.769, 9.198], [0.441, 1.367, 12.386], [9.614, 5.577, 7.581], [9.786, 0.877, 11.372], [8.841, 1.767, 14.649], [9.641, 2.464, 9.402], [6.267, 6.156, 8.11], [0.776, 5.858, 12.288], [4.55, 5.86, 6.2], [3.691, 1.469, 12.645], [10.116, 6.56, 5.213], [7.469, 5.895, 5.894], [5.995, 3.833, 6.671], [8.076, 2.392, 7.128], [6.125, 0.537, 9.342], [2.61, 5.694, 10.438], [9.087, 5.544, 6.005], [8.732, 1.604, 10.418], [3.85, 4.76, 8.371], [1.899, 7.919, 11.471], [1.376, 2.603, 11.883], [5.35, 6.159, 10.64], [1.344, 6.55, 10.923], [6.465, 2.39, 7.153], [7.713, 2.584, 11.28], [0.24, 6.533, 9.753], [7.525, 8.152, 11.836], [6.555, 4.213, 19.61], [8.241, 10.035, 19.21], [4.713, 0.256, 21.423], [8.205, 1.518, 23.002], [6.286, 1.713, 16.932], [1.064, 4.251, 19.053], [0.103, 8.101, 17.958], [6.451, 2.669, 23.431], [10.094, 1.886, 13.668], [6.82, 0.261, 15.79], [9.951, 4.104, 21.9], [10.187, 9.478, 19.767], [4.712, 5.506, 21.418], [9.958, 0.228, 23.376], [1.202, 0.261, 21.419], [4.707, 6.766, 22.999], [2.117, 1.712, 15.515], [8.564, 7.815, 18.802], [9.961, 7.919, 23.429], [8.208, 8.234, 21.616], [4.71, 8.233, 21.611], [6.429, 9.458, 19.853], [0.85, 8.822, 14.442], [4.706, 1.518, 23.002], [2.988, 9.653, 19.71], [4.72, 5.176, 19.103], [7.507, 9.661, 17.387], [5.369, 8.293, 14.074], [10.478, 6.08, 18.473], [1.203, 1.519, 23.001], [6.836, 6.901, 12.716], [1.202, 2.985, 21.609], [1.204, 6.769, 22.996], [3.786, 6.922, 18.974], [1.22, 2.109, 18.872], [1.335, 0.237, 19.373], [6.462, 0.228, 23.374], [4.705, 2.98, 21.607], [2.954, 5.476, 23.361], [9.958, 9.356, 21.903], [8.201, 5.512, 21.419], [2.954, 4.099, 21.897], [8.202, 2.984, 21.611], [1.197, 5.509, 21.416], [3.592, 8.394, 15.162], [4.078, 4.954, 17.232], [5.234, 10.421, 14.594], [9.443, 8.514, 14.466], [2.968, 4.263, 19.765], [2.955, 7.916, 23.427], [9.407, 7.679, 16.389], [4.68, 8.639, 19.265], [9.7, 4.126, 19.79], [6.456, 5.476, 23.375], [2.366, 6.072, 15.393], [6.455, 7.918, 23.433], [3.597, 6.981, 16.696], [6.461, 9.351, 21.905], [8.213, 0.261, 21.42], [6.978, 7.701, 17.011], [8.33, 5.842, 19.266], [6.454, 4.103, 21.902], [8.793, 1.294, 18.568], [9.953, 2.67, 23.429], [2.955, 0.227, 23.37], [8.207, 6.766, 23.003], [2.954, 2.668, 23.427], [1.896, 7.714, 17.448], [0.7, 10.129, 17.595], [1.207, 8.236, 21.605], [9.952, 5.477, 23.371], [2.958, 9.352, 21.902], [9.556, 6.429, 14.206], [9.964, 5.354, 16.222], [9.043, 0.287, 15.383], [5.097, 8.727, 17.396], [1.434, 0.141, 12.605], [7.265, 8.73, 15.015], [2.337, 7.372, 13.629], [7.603, 2.954, 17.941], [6.265, 4.425, 12.384], [2.592, 3.939, 15.389], [5.645, 6.913, 15.73], [0.336, 1.674, 16.745], [8.988, 4.52, 12.441], [2.698, 9.852, 10.958], [3.788, 9.135, 12.804], [2.828, 10.454, 14.387], [5.795, 0.853, 12.512], [6.329, 6.665, 18.743], [8.14, 5.125, 17.422], [0.949, 3.956, 17.096]]}, "notes_on_the_results": {"known_limit": "Where our DFT code holds a lanthanide's 4f shell in the core, it uses pslibrary's PAW files with an added f projector. That projector was set by agreement with VASP, so a repeat in VASP isn't wholly independent. "}, "run_times": ["melt and quench of 2 cells with the learned potential PET-MAD, 64 runs (164 atoms): 2,476 to 5,236 s each on 4 vCPUs (AMD EPYC, Intel Xeon).", "r²SCAN relaxation in VASP, 128 runs (164 atoms): 1,748 to 6,874 s each on 16 vCPUs (AMD EPYC, Intel Xeon).", "HSE06 single point in VASP, 4 runs (164 atoms): 1,313 to 2,103 s each on 16 vCPUs (AMD EPYC, Intel Xeon)."]}